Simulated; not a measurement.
{"series": "Guests put into the same voids of amorphous Ru₅₀Ta₅₀, in which only the guest changes", "guest": "K", "host": "amorphous Ru₅₀Ta₅₀", "what": "One extra K atom, put in turn into each cell's roomiest void and the roomiest that lies 4.5 Å or more from that, and the lowest way that was found out of the place in which it comes to rest. That can be the site of a host atom, which it has pushed away. These are single hops, often uphill or with neighbours moving too, and not a path across the film.", "method": "Plane-wave PAW DFT in our DFT code, in neutral cells at the host's own lattice, with a Gaussian smearing of 0.1 eV and no vibrational terms. r²SCAN relaxed the atoms to about 0.025 eV/Å, and ran climbing-image elastic bands to 0.06, at the one k-point (¼, ¼, ¼) and without the program's default test that a top has only one unstable direction. Its energies are single points with a search for lower electronic states, on a shifted 2×2×2 mesh, with a smooth cutoff centred on 510 eV, and are extrapolated to no smearing. PBEsol and RPBE have the same structures, scaled to the host's volume in that functional, with no relaxation or search of their own, so a very low barrier can come out negative. They start from r²SCAN's state, or for a foreign guest from V to Ni afresh, with a moment on it.", "search": "The learned potential PET-MAD-S 1.6 let the guest fall, up to six times, to any lower state that it found within 2 Å or behind a barrier under 0.3 eV. It then pulled it in up to 16 directions until it rested in a well 2 Å or more away, and relaxed up to six of those paths. r²SCAN ran up to four of the lowest. From r²SCAN's start, another learned potential then made bands to up to 32 points around the guest, and r²SCAN ran up to three of the lowest. Where r²SCAN met a lower start, both searches proposed again from there, for up to six rounds in all. r²SCAN's lowest band from the last start that moves the guest 1.8 Å or more is given, with any that ends in a well preferred.", "definitions": "The solution energy is the cell's with the guest, less the host's and that of an atom of the guest's element. Where the host relaxed to a lower state once the guest was taken out, that state is the reference (host_settled_by_eV). The barrier is the path's top over its start, and the top over the element is the sum of those two. Any settling of the glass along the path counts in its top and end. An element's reference is its crystal, relaxed in each functional: body-centred cubic K. A rate is (kT/h) exp(−barrier/kT), with that prefactor assumed, for a guest that is already at the start. It ignores the hop back, and so is no rate of diffusion. Neighbours lie within 0.45 Å of the sum of the two covalent radii. Charges and volumes are Bader's, and are null where the program warned of unstable basins at or beside the guest, and for Be, whose charges proved erratic. Moments are Hirshfeld's, and in a host that is otherwise no magnet a small one on the cell alone may be an artefact. atoms_near lists those within 3.6 Å of the guest, by their x, y and z from it in Å. band is at the one k-point, and gives each image's distance of the guest from its start in Å, and its energy in eV. Of the other bands, an unfinished one was usually stopped as too high, so its top is no saddle, and one to no well ends under 0.05 eV below its top. band's_warnings are the program's own codes. estimated_change_at_a_relaxed_volume_eV comes from the pressures and the bulk modulus, and isn't included in any value.", "lab_check": "This missed its check. In 16 scored cases in glasses of metals alone, the main method's mean barrier was on average 48% from the measured activation energy of diffusion (Hahn et al., 1987; Dörner and Mehrer, 1991; Sharma et al., 1994; Faupel et al., 2003; Rigoni et al., 2024), and too low in all, where our mark was 20%. So these single hops' barriers and rates shouldn't be taken for those of long-range diffusion. Changes between guests in one glass were off by a mean of 0.18 eV, or 65% of their measured size, and 8 of the 8 over 0.3 eV had the right sign. Ag's mean barrier in CuZr was 32% over a doubtful measurement that we had set aside beforehand. No solution energy was checked.", "known_errors": "Sites differ, so in nitrides and carbides a case's mean solution energy has a standard error of about 0.24 eV (34% of its typical size), and its mean barrier one of 0.23 eV (18%). In other hosts those are 0.16 eV (26%) and 0.18 eV (16%). A missed path leaves a barrier too high, and a missed site leaves a solution energy too high and usually its barrier too low. A settling of the glass that no run exposed counts as binding, and leaves a solution energy too low. The later rounds of the search lowered the first round's top by over 0.1 eV in 161 of 791 voids. In 5% of hops the motion across the top is chiefly the host's, so the barrier of the guest's own step may differ. In 15 cases, a search twice as hard from another seed moved 90 solution energies by a mean of 0.24 eV (31% of their mean size): 22 down and 14 up by over 0.1 eV, and at worst by 2.0. It moved 88 barriers by a mean of 0.29 eV (22% of their mean size): 22 down and 24 up by over 0.1 eV, and at worst by 2.5. It moved those 15 cases' mean barriers by a mean of 0.16 eV (12% of their mean size). Going from the one k-point to the mesh moved 1309 barriers of voids and vacancies by a mean of 0.05 eV (5% of their mean size), and a 3×3×3 mesh then moved 16 voids' barriers by a mean of 0.02 eV (1% of their mean size). VASP's r²SCAN, on the same structures, differed from 23 barriers by a mean of 0.005 eV (0.5% of their mean size). The test of a top's order left 13 voids' barriers unchanged, 12 of them in metallic glasses. Three more, in trial cells of nitrides, gave no comparison, as the repeat found a lower start. No larger cell was tried.", "the_host": {"cells": "3 periodic cells with no surface, chosen from four or five for a low energy and no strong Bragg peak, though so small a cell can be partly ordered or demixed. Learned potentials quenched them from the melt (NEP89, under 1 GPa, at about 9 K/ps; PET-MAD-S 1.6 at about 60 and 70 K/ps). The learned PET-MAD-S 1.6 annealed each briefly and kept whichever of 550 or more local disturbances, swaps of unlike atoms among them, lowered it, and r²SCAN relaxed it to about zero stress. Such a glass can still settle further, and a deposited film can be more porous, less pure or crystalline.", "atoms_in_a_cell": {"Ru": 50, "Ta": 50}, "in_r²SCAN_without_spin": {"density_g_cm3": 14.5, "one_cell's_rough_bulk_modulus_GPa": 250, "states_at_the_Fermi_level_per_eV_and_atom": 0.72, "mean_Bader_charges_e": {"Ru": -1.0, "Ta": 1.0}}}, "over_the_voids": {"solution_energy_eV": {"count": 6, "mean": {"r²SCAN": 5.43, "PBEsol": 5.34, "RPBE": 5.54}, "r²SCAN's_range": [3.72, 7.07], "r²SCAN's_standard_error": 0.45, "methods'_agreement_beyond_0.05_eV": {"on_each_member's_sign": {"agree": 6, "disagree": 0}, "on_each_pair's_order": {"agree": 15, "disagree": 0}}}, "barrier_eV": {"count": 6, "mean": {"r²SCAN": 1.28, "PBEsol": 1.26, "RPBE": 1.27}, "r²SCAN's_range": [0.7, 2.02], "r²SCAN's_standard_error": 0.24, "methods'_agreement_beyond_0.05_eV": {"on_each_member's_sign": {"agree": 6, "disagree": 0}, "on_each_pair's_order": {"agree": 13, "disagree": 0, "too_close_to_tell": 2}}}, "top_over_the_element_eV": {"count": 6, "mean": {"r²SCAN": 6.72, "PBEsol": 6.61, "RPBE": 6.82}, "r²SCAN's_range": [5.71, 7.77], "r²SCAN's_standard_error": 0.29, "methods'_agreement_beyond_0.05_eV": {"on_each_member's_sign": {"agree": 6, "disagree": 0}, "on_each_pair's_order": {"agree": 14, "disagree": 0, "too_close_to_tell": 1}}}}, "voids": [{"cell": 1, "took_the_site_of_a_host_atom": "Ta", "solution_energy_eV": {"r²SCAN": 5.37, "PBEsol": 5.25, "RPBE": 5.43}, "barrier_eV": {"r²SCAN": 0.85, "PBEsol": 0.83, "RPBE": 0.9}, "top_over_the_element_eV": {"r²SCAN": 6.23, "PBEsol": 6.08, "RPBE": 6.33}, "end_over_start_eV": {"r²SCAN": 0.41, "PBEsol": 0.44, "RPBE": 0.46}, "log10_of_the_hop's_rate_per_s": {"100 °C": {"r²SCAN": 1.3, "PBEsol": 1.7, "RPBE": 0.8, "spread": 0.9}, "400 °C": {"r²SCAN": 6.7, "PBEsol": 7.0, "RPBE": 6.4, "spread": 0.6}}, "in_r²SCAN": {"start's_distance_from_the_void_Å": 1.7, "at_the_start": {"neighbours": {"Ru": {"count": 9, "shortest_Å": 2.66, "mean_Å": 3.19}, "Ta": {"count": 8, "shortest_Å": 2.73, "mean_Å": 3.35}}, "charge_e": 0.51, "volume_Å³": 13.6, "moment_μB": 0.0, "atoms_near": "Ru -1.64 -2.06 0.35; Ta 1.59 1.93 1.09; Ta 1.20 1.45 -1.98; Ru -0.15 0.47 2.80; Ru -2.16 -0.32 -1.95; Ru 0.08 -2.10 -2.09; Ta -3.00 0.96 0.22; Ta 0.47 -2.00 2.41; Ru 2.48 -0.23 2.23; Ru -1.50 2.64 -1.49; Ru 2.46 -2.35 0.59; Ru 3.37 0.54 -0.56; Ta 2.44 -1.15 -2.27"}, "host_atoms_displaced_over_1_Å_at_the_start": {"Ru": 1, "Ta": 1}, "rise_in_the_cell's_pressure_on_insertion_GPa": 4.24, "estimated_change_at_a_relaxed_volume_eV": {"solution_energy": -0.35, "barrier": 0.08}, "at_the_top": {"neighbours": {"Ru": {"count": 8, "shortest_Å": 2.66, "mean_Å": 3.04}, "Ta": {"count": 8, "shortest_Å": 2.55, "mean_Å": 3.36}}, "charge_e": 0.42, "volume_Å³": 12.6, "moment_μB": 0.0, "atoms_near": "Ta -0.62 1.87 -1.61; Ru 1.80 -1.78 0.80; Ru -0.69 -1.34 -2.23; Ru -2.41 -1.18 0.33; Ta -0.33 -1.35 2.47; Ta 0.76 2.62 1.07; Ru 1.66 0.49 2.40; Ru -1.10 1.16 2.50; Ru 2.70 1.37 -0.63; Ta 1.75 -0.20 -2.57; Ta -0.48 -3.20 0.00; Ru -2.81 0.43 -1.95"}, "moving_most_across_the_top": "the guest", "at_the_end": {"neighbours": {"Ru": {"count": 8, "shortest_Å": 2.72, "mean_Å": 3.1}, "Ta": {"count": 9, "shortest_Å": 2.74, "mean_Å": 3.28}}, "charge_e": 0.48, "volume_Å³": 12.9, "moment_μB": 0.0}, "jump_Å": 2.33, "neighbours_left_behind": 6, "other_atoms_that_moved_over_1_Å": ["Ta 1.7", "Ru 1.6", "Ru 1.4"], "band": [[0.0, 0.0], [0.2, 0.32], [0.6, 0.96], [1.0], [1.5, 1.08], [1.8, 0.95], [2.0, 0.85], [2.2, 1.03], [2.3, 0.93], [2.3, 0.9], [2.3, 0.8]], "moved_with_spin": false, "rise_in_the_cell's_pressure_from_start_to_top_GPa": -0.5}}, {"cell": 1, "solution_energy_eV": {"r²SCAN": 6.01, "PBEsol": 5.92, "RPBE": 6.13}, "barrier_eV": {"r²SCAN": 0.9, "PBEsol": 0.87, "RPBE": 0.84}, "top_over_the_element_eV": {"r²SCAN": 6.91, "PBEsol": 6.78, "RPBE": 6.96}, "end_over_start_eV": {"r²SCAN": 0.23, "PBEsol": 0.16, "RPBE": 0.16}, "log10_of_the_hop's_rate_per_s": {"100 °C": {"r²SCAN": 0.8, "PBEsol": 1.2, "RPBE": 1.6, "spread": 0.8}, "400 °C": {"r²SCAN": 6.4, "PBEsol": 6.7, "RPBE": 6.9, "spread": 0.5}}, "in_r²SCAN": {"start's_distance_from_the_void_Å": 1.2, "at_the_start": {"neighbours": {"Ru": {"count": 7, "shortest_Å": 2.7, "mean_Å": 3.08}, "Ta": {"count": 9, "shortest_Å": 2.54, "mean_Å": 3.31}}, "charge_e": 0.46, "volume_Å³": 13.0, "moment_μB": 0.0, "atoms_near": "Ta 2.31 -1.03 0.22; Ta -2.62 0.26 0.45; Ru -0.79 2.58 -0.05; Ru -0.87 -0.37 2.62; Ru -0.74 -1.06 -2.56; Ta 0.79 1.16 -2.72; Ru 0.77 -2.66 1.55; Ru -1.91 -2.56 0.09; Ta 1.93 2.66 -0.02; Ta 0.25 -3.10 -1.09; Ru 2.23 0.05 2.55; Ta 0.32 2.06 2.72; Ru 2.02 -1.45 -2.37; Ta -2.19 1.66 -2.17"}, "host_atoms_displaced_over_1_Å_at_the_start": {"Ru": 2, "Ta": 2}, "rise_in_the_cell's_pressure_on_insertion_GPa": 4.1, "estimated_change_at_a_relaxed_volume_eV": {"solution_energy": -0.33, "barrier": -0.03}, "at_the_top": {"neighbours": {"Ru": {"count": 7, "shortest_Å": 2.5, "mean_Å": 2.92}, "Ta": {"count": 10, "shortest_Å": 2.53, "mean_Å": 3.49}}, "charge_e": 0.43, "volume_Å³": 12.4, "moment_μB": 0.0, "atoms_near": "Ru -0.56 2.44 0.13; Ta 2.45 -0.38 0.50; Ru -0.63 -0.52 -2.47; Ta -2.54 0.83 0.73; Ru -1.74 -2.21 0.07; Ru -0.77 0.33 2.71; Ru 0.84 -2.15 1.72; Ru 2.11 -0.89 -2.11; Ta 0.87 1.70 -2.48; Ta 0.44 -3.02 -1.03"}, "moving_most_across_the_top": "the guest", "at_the_end": {"neighbours": {"Ru": {"count": 10, "shortest_Å": 2.48, "mean_Å": 3.1}, "Ta": {"count": 8, "shortest_Å": 2.72, "mean_Å": 3.5}}, "charge_e": 0.47, "volume_Å³": 12.9, "moment_μB": 0.0}, "jump_Å": 2.25, "neighbours_left_behind": 5, "other_atoms_that_moved_over_1_Å": ["Ta 1.7", "Ru 1.6", "Ta 1.6", "Ru 1.6"], "band": [[0.0, 0.0], [0.1, 0.26], [0.2, 0.65], [0.4, 0.79], [0.7, 0.92], [0.9, 0.87], [1.1, 0.75], [1.3, 0.66], [1.6, 0.56], [1.9, 0.38], [2.2, 0.23]], "other_bands'_tops_eV": ["0.92", "1.22 (unfinished)"], "moved_with_spin": false, "rise_in_the_cell's_pressure_from_start_to_top_GPa": 0.18}}, {"cell": 2, "took_the_site_of_a_host_atom": "Ta", "solution_energy_eV": {"r²SCAN": 3.72, "PBEsol": 3.83, "RPBE": 3.97}, "barrier_eV": {"r²SCAN": 1.99, "PBEsol": 1.78, "RPBE": 1.9}, "top_over_the_element_eV": {"r²SCAN": 5.71, "PBEsol": 5.61, "RPBE": 5.88}, "end_over_start_eV": {"r²SCAN": 1.34, "PBEsol": 1.16, "RPBE": 1.33}, "log10_of_the_hop's_rate_per_s": {"100 °C": {"r²SCAN": -14.0, "PBEsol": -11.1, "RPBE": -12.8, "spread": 2.9}, "400 °C": {"r²SCAN": -1.8, "PBEsol": -0.1, "RPBE": -1.1, "spread": 1.7}}, "in_r²SCAN": {"start's_distance_from_the_void_Å": 1.9, "at_the_start": {"neighbours": {"Ru": {"count": 9, "shortest_Å": 2.72, "mean_Å": 3.26}, "Ta": {"count": 8, "shortest_Å": 2.93, "mean_Å": 3.26}}, "charge_e": 0.53, "volume_Å³": 13.8, "moment_μB": 0.0, "atoms_near": "Ru -1.45 1.00 2.07; Ru 2.50 -1.33 -0.14; Ta -2.91 -0.14 0.25; Ta 0.96 -0.94 -2.68; Ru 0.82 2.59 1.28; Ta 2.47 1.41 -1.14; Ru -0.40 1.25 -2.82; Ta -0.96 -1.65 2.52; Ru -1.60 -1.70 -2.21; Ta 1.46 0.41 2.87; Ta 0.31 -3.21 -0.45; Ta 0.18 3.16 -1.08; Ru -2.14 -2.65 0.35; Ru -2.38 2.35 -1.01"}, "host_atoms_displaced_over_1_Å_at_the_start": {"Ru": 1, "Ta": 2}, "rise_in_the_cell's_pressure_on_insertion_GPa": 4.06, "estimated_change_at_a_relaxed_volume_eV": {"solution_energy": -0.35, "barrier": -0.03}, "at_the_top": {"neighbours": {"Ru": {"count": 6, "shortest_Å": 2.5, "mean_Å": 3.07}, "Ta": {"count": 8, "shortest_Å": 2.64, "mean_Å": 3.24}}, "charge_e": 0.45, "volume_Å³": 13.5, "moment_μB": 0.0, "atoms_near": "Ru 1.63 1.87 -0.33; Ta -0.53 -1.16 -2.31; Ru -2.55 -0.84 -0.84; Ta 2.40 -0.39 1.45; Ta -0.34 -2.71 0.83; Ru 0.41 1.70 2.38; Ru -0.83 2.82 -0.55; Ta -1.93 1.99 1.60; Ta -2.72 -1.03 1.74; Ru -1.80 1.34 -2.64; Ta 0.51 -1.03 3.28"}, "moving_most_across_the_top": "the guest", "at_the_end": {"neighbours": {"Ru": {"count": 7, "shortest_Å": 2.67, "mean_Å": 3.05}, "Ta": {"count": 9, "shortest_Å": 2.64, "mean_Å": 3.31}}, "charge_e": 0.44, "volume_Å³": 12.8, "moment_μB": 0.0}, "jump_Å": 2.83, "neighbours_left_behind": 10, "other_atoms_that_moved_over_1_Å": ["Ru 2.7", "Ta 2.5", "Ta 1.1", "Ru 1.1", "Ta 1.0"], "band": [[0.0, 0.0], [0.1, 0.25], [0.2, 0.56], [0.3, 1.53], [0.6, 1.85], [0.9, 1.49], [1.1, 1.77], [1.3, 1.92], [1.9, 2.08], [2.4, 1.83], [2.8, 1.4]], "other_bands'_tops_eV": ["2.47"], "moved_with_spin": false, "rise_in_the_cell's_pressure_from_start_to_top_GPa": 0.19}}, {"cell": 2, "took_the_site_of_a_host_atom": "Ta", "solution_energy_eV": {"r²SCAN": 4.96, "PBEsol": 4.75, "RPBE": 4.95}, "barrier_eV": {"r²SCAN": 2.02, "PBEsol": 2.3, "RPBE": 2.01}, "top_over_the_element_eV": {"r²SCAN": 6.98, "PBEsol": 7.05, "RPBE": 6.96}, "end_over_start_eV": {"r²SCAN": 1.7, "PBEsol": 2.01, "RPBE": 1.67}, "log10_of_the_hop's_rate_per_s": {"100 °C": {"r²SCAN": -14.4, "PBEsol": -18.1, "RPBE": -14.3, "spread": 3.8}, "400 °C": {"r²SCAN": -2.0, "PBEsol": -4.0, "RPBE": -1.9, "spread": 2.1}}, "in_r²SCAN": {"start's_distance_from_the_void_Å": 1.8, "at_the_start": {"neighbours": {"Ru": {"count": 7, "shortest_Å": 2.86, "mean_Å": 3.12}, "Ta": {"count": 9, "shortest_Å": 2.86, "mean_Å": 3.26}}, "charge_e": 0.55, "volume_Å³": 13.8, "moment_μB": 0.0, "atoms_near": "Ta 1.69 -2.30 -0.10; Ru -2.55 0.30 -1.27; Ru 2.64 0.89 -0.93; Ru 0.13 -2.13 2.13; Ru -0.67 -1.57 -2.53; Ta 2.01 1.73 1.54; Ta -2.60 -1.74 0.36; Ru -0.47 2.86 1.27; Ta -2.53 1.27 1.44; Ta -1.53 2.64 -1.14; Ru 2.62 -0.71 1.90; Ta 1.80 -0.93 -2.75; Ta -0.10 1.20 -3.22; Ta -0.61 0.33 3.39; Ta 1.25 3.10 -1.07; Ru -0.73 -3.44 -0.24"}, "host_atoms_displaced_over_1_Å_at_the_start": {"Ru": 3, "Ta": 2}, "rise_in_the_cell's_pressure_on_insertion_GPa": 3.89, "estimated_change_at_a_relaxed_volume_eV": {"solution_energy": -0.32, "barrier": -0.28}, "at_the_top": {"neighbours": {"Ru": {"count": 8, "shortest_Å": 2.65, "mean_Å": 3.29}, "Ta": {"count": 10, "shortest_Å": 2.98, "mean_Å": 3.44}}, "charge_e": 0.55, "volume_Å³": 14.2, "moment_μB": 0.0, "atoms_near": "Ru -0.25 -0.91 2.47; Ru -2.69 0.43 -0.45; Ru 0.20 -1.08 -2.64; Ta 2.41 -0.19 -1.74; Ru 2.69 1.43 0.24; Ta 1.70 -2.35 1.23; Ta -1.54 2.73 -0.62; Ta -0.03 1.53 -2.86; Ta -2.67 -1.55 1.08; Ta 1.45 1.75 2.42; Ta -2.49 1.45 2.07; Ru -0.57 -3.46 0.72"}, "moving_most_across_the_top": "Ru, 2.9 Å from the guest", "at_the_end": {"neighbours": {"Ru": {"count": 7, "shortest_Å": 2.77, "mean_Å": 3.07}, "Ta": {"count": 9, "shortest_Å": 3.04, "mean_Å": 3.38}}, "charge_e": 0.55, "volume_Å³": 14.0, "moment_μB": 0.0}, "jump_Å": 1.86, "neighbours_left_behind": 5, "other_atoms_that_moved_over_1_Å": ["Ru 2.2", "Ru 2.0", "Ta 1.4", "Ta 1.2"], "band": [[0.0, 0.0], [0.1, 0.22], [0.2, 0.7], [0.5, 1.31], [0.7, 1.93], [1.1, 1.79], [1.3, 1.55], [1.4, 1.22], [1.3, 1.58], [1.6, 1.87], [1.9, 1.58]], "band's_warnings": ["neb_end_point"], "moved_with_spin": false, "rise_in_the_cell's_pressure_from_start_to_top_GPa": 1.49}}, {"cell": 3, "solution_energy_eV": {"r²SCAN": 7.07, "PBEsol": 6.93, "RPBE": 7.21}, "barrier_eV": {"r²SCAN": 0.7, "PBEsol": 0.62, "RPBE": 0.71}, "top_over_the_element_eV": {"r²SCAN": 7.77, "PBEsol": 7.56, "RPBE": 7.91}, "end_over_start_eV": {"r²SCAN": -0.76, "PBEsol": -0.86, "RPBE": -0.85}, "log10_of_the_hop's_rate_per_s": {"100 °C": {"r²SCAN": 3.4, "PBEsol": 4.5, "RPBE": 3.3, "spread": 1.2}, "400 °C": {"r²SCAN": 7.9, "PBEsol": 8.5, "RPBE": 7.9, "spread": 0.6}}, "in_r²SCAN": {"start's_distance_from_the_void_Å": 1.5, "at_the_start": {"neighbours": {"Ru": {"count": 5, "shortest_Å": 2.59, "mean_Å": 2.99}, "Ta": {"count": 11, "shortest_Å": 2.51, "mean_Å": 3.38}}, "charge_e": 0.37, "volume_Å³": 13.0, "moment_μB": 0.0}, "host_atoms_displaced_over_1_Å_at_the_start": {"Ta": 1}, "rise_in_the_cell's_pressure_on_insertion_GPa": 3.84, "estimated_change_at_a_relaxed_volume_eV": {"solution_energy": -0.3, "barrier": 0.03}, "at_the_top": {"neighbours": {"Ru": {"count": 6, "shortest_Å": 2.7, "mean_Å": 3.3}, "Ta": {"count": 9, "shortest_Å": 2.44, "mean_Å": 3.1}}, "charge_e": 0.26, "volume_Å³": 12.5, "moment_μB": 0.0, "atoms_near": "Ta 1.96 -0.97 -1.09; Ta -0.09 1.81 1.76; Ta -2.27 -0.47 1.06; Ru -0.77 -1.06 -2.36; Ta 0.68 -1.54 2.38; Ta 0.78 1.77 -2.21; Ru -1.66 2.44 -0.26; Ru -0.55 -2.97 0.00; Ta 2.73 1.33 0.35; Ta -2.61 0.58 -1.69; Ru 1.02 3.35 -0.13"}, "moving_most_across_the_top": "the guest", "at_the_end": {"neighbours": {"Ru": {"count": 7, "shortest_Å": 2.62, "mean_Å": 3.31}, "Ta": {"count": 8, "shortest_Å": 2.57, "mean_Å": 3.01}}, "charge_e": 0.38, "volume_Å³": 12.9, "moment_μB": 0.0}, "jump_Å": 4.08, "neighbours_left_behind": 10, "other_atoms_that_moved_over_1_Å": ["Ta 1.6", "Ta 1.3", "Ru 1.1"], "band": [[0.0, 0.0], [0.7, 0.41], [1.2, 0.72], [1.5, 0.61], [1.8, 0.5], [2.2, 0.04], [2.8, -0.13], [3.5, -0.61], [4.1, -0.82]], "other_bands'_tops_eV": ["0.74"], "moved_with_spin": false, "rise_in_the_cell's_pressure_from_start_to_top_GPa": -0.18}}, {"cell": 3, "solution_energy_eV": {"r²SCAN": 5.48, "PBEsol": 5.37, "RPBE": 5.58}, "barrier_eV": {"r²SCAN": 1.23, "PBEsol": 1.19, "RPBE": 1.29}, "top_over_the_element_eV": {"r²SCAN": 6.71, "PBEsol": 6.56, "RPBE": 6.87}, "end_over_start_eV": {"r²SCAN": 1.02, "PBEsol": 1.0, "RPBE": 0.97}, "log10_of_the_hop's_rate_per_s": {"100 °C": {"r²SCAN": -3.7, "PBEsol": -3.1, "RPBE": -4.5, "spread": 1.4}, "400 °C": {"r²SCAN": 3.9, "PBEsol": 4.3, "RPBE": 3.5, "spread": 0.8}}, "in_r²SCAN": {"start's_distance_from_the_void_Å": 0.6, "at_the_start": {"neighbours": {"Ru": {"count": 9, "shortest_Å": 2.6, "mean_Å": 3.17}, "Ta": {"count": 9, "shortest_Å": 2.71, "mean_Å": 3.44}}, "charge_e": 0.48, "volume_Å³": 13.2, "moment_μB": 0.0, "atoms_near": "Ru 1.72 -1.32 1.44; Ru -2.45 -0.02 -1.00; Ru 2.33 0.85 -1.02; Ta -0.88 -2.55 -0.24; Ta -0.32 2.69 0.65; Ru -1.29 0.95 2.55; Ru 0.37 2.16 -2.29; Ta 1.36 -0.53 -2.97; Ta -3.12 -0.87 1.18; Ru -1.11 -1.81 -2.77; Ta 2.39 1.94 1.76; Ru 1.33 -2.91 -1.53"}, "host_atoms_displaced_over_1_Å_at_the_start": {"Ru": 1}, "rise_in_the_cell's_pressure_on_insertion_GPa": 3.91, "estimated_change_at_a_relaxed_volume_eV": {"solution_energy": -0.31, "barrier": 0.04}, "at_the_top": {"neighbours": {"Ru": {"count": 6, "shortest_Å": 2.43, "mean_Å": 2.87}, "Ta": {"count": 8, "shortest_Å": 2.61, "mean_Å": 3.22}}, "charge_e": 0.38, "volume_Å³": 12.2, "moment_μB": 0.0, "atoms_near": "Ru 0.57 1.78 1.56; Ru -0.38 0.48 -2.54; Ta 0.81 -1.83 -1.68; Ta -2.46 -0.31 -0.89; Ru 0.45 -2.48 1.10; Ru 2.75 -1.03 0.14; Ta 1.60 -0.30 2.48; Ta -1.11 -0.85 2.67; Ta 0.82 2.77 -0.90; Ru -1.85 2.40 -0.44; Ru 2.75 0.68 -1.92; Ta -2.57 1.53 2.00"}, "moving_most_across_the_top": "the guest", "at_the_end": {"neighbours": {"Ru": {"count": 8, "shortest_Å": 2.8, "mean_Å": 3.37}, "Ta": {"count": 9, "shortest_Å": 2.6, "mean_Å": 3.27}}, "charge_e": 0.47, "volume_Å³": 13.9, "moment_μB": 0.0}, "jump_Å": 3.02, "neighbours_left_behind": 9, "other_atoms_that_moved_over_1_Å": ["Ru 1.6", "Ta 1.4", "Ru 1.3"], "band": [[0.0, 0.0], [0.1, 0.07], [0.4, 0.6], [0.7, 1.11], [1.1, 1.33], [1.7], [2.1, 1.27], [2.7, 0.96], [3.1, 0.79], [3.0, 1.06], [3.0, 1.01]], "band's_warnings": ["neb_end_point"], "other_bands'_tops_eV": ["1.43", "1.78 (unfinished)"], "moved_with_spin": false, "rise_in_the_cell's_pressure_from_start_to_top_GPa": -0.24}}], "run_times": ["a search for paths on the learned potential PET-MAD-S 1.6 (101 atoms): 4,583 s on 16 vCPUs (AMD EPYC).", "r²SCAN relaxations and elastic bands in our DFT code, for a guest in a void, 7 runs (101 atoms): 75 to 142 s each on one H100.", "searches for saddles and their ends with a learned potential, and not DFT, 6 runs (101 atoms): 4 to 15 s each on one shared H100.", "searches for lower electronic states, and single points in r²SCAN, PBEsol and RPBE, in our DFT code, 6 runs (101 atoms): 147 to 190 s each on one H100.", "a search for paths on the learned potential PET-MAD-S 1.6 (101 atoms): 2,134 s on 4 vCPUs (AMD EPYC).", "r²SCAN relaxation of an element's crystal in our DFT code (1 atoms): 8 s on 8 vCPUs (AMD EPYC).", "PBEsol relaxation of an element's crystal in our DFT code (1 atoms): 7 s on 8 vCPUs (AMD EPYC).", "RPBE relaxation of an element's crystal in our DFT code (1 atoms): 8 s on 8 vCPUs (AMD EPYC).", "searches for lower electronic states, and single points in r²SCAN, PBEsol and RPBE, in our DFT code, 3 runs (100 atoms): 46 to 56 s each on one H200."]}